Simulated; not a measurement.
{"formula": "KTl2BrF2", "space_group": "P2_1/m", "property": "orbital make-up of the electronic states", "method": {"name": "r²SCAN+rVV10, with Löwdin's projections of the states", "program": "our DFT code", "known_error": "In our tests on 61 crystals, our DFT code and VASP agreed within 0.05 eV on a centre and 1 point on a share nine times in ten, but another choice of orbitals often changes a share by 10 to 60% of itself, and typically moves a centre by 0.1 eV, or by 0.3 for an early metal's d and 0.7 for a metal's p."}, "notes": ["Our DFT code projects the states on free atoms' orbitals, made orthogonal by Löwdin's method, and our own script averages over energy, so counts and shares are approximate.", "A shell's centre is the mean energy of the middle 80% of its filled states, over all its element's atoms, and its marks are the means around their 10% and 90% points. Its count includes its share of the bonds, so a formally empty shell has one too.", "What a shell has below the lowest energy that is counted, as in the 2s bands of N, O and F, is left out, so its count can be short.", "Energies are from the valence-band top, and states are counted down to −12 eV, or −17 for K 3p and Tl 6s. A shell may have gaps between its marks, so its centre is a mean and needn't be a level. Weight in a distant band can pull a mark far out, and the centre too.", "The shares of the highest filled and the lowest empty state are means over any states that are degenerate with them. Those within 0.3 eV can differ, since a flatter band nearby can outweigh that state.", "The rest of the states lies in shells that aren't named, such as most elements' outer s, or in no orbital, as between the atoms. Most metals' empty p shells aren't projected on, so their neighbours' counts and shares take in part of that weight.", "These states are calculated without spin–orbit coupling, which would split Br 4p and Tl 6p.", "The remaining notes are on the crystal's structure and ground state.", "Without spin–orbit coupling, the gap in r²SCAN+rVV10 of a halide of Tl or Pb is typically about 10% too narrow.", "With spin–orbit coupling a gap in r²SCAN+rVV10 is usually too narrow, so it needn't be nearer the real one than the gap without."], "caution": "The crystal's structure or ground state is in some doubt; see the notes after the results.", "values": {"filled_shells": {"K 3p": {"electrons_per_atom": 6.0, "centre_eV": -11.75, "lower_mark_eV": -11.8, "upper_mark_eV": -11.7}, "Tl 6s": {"electrons_per_atom": 1.7, "centre_eV": -3.35, "lower_mark_eV": -5.5, "upper_mark_eV": -0.6}, "Tl 6p": {"electrons_per_atom": 0.7, "centre_eV": -2.65, "lower_mark_eV": -5.3, "upper_mark_eV": -0.8}, "Br 4p": {"electrons_per_atom": 5.5, "centre_eV": -1.37, "lower_mark_eV": -2.5, "upper_mark_eV": -0.7}, "F 2p": {"electrons_per_atom": 5.7, "centre_eV": -3.09, "lower_mark_eV": -4.8, "upper_mark_eV": -2.0}}, "shares_within_0.3_eV_of_the_valence_band_top_percent": {"Tl 6s": 46, "Br 4p": 30, "F 2p": 15, "Tl 6p": 8, "the rest": 1}, "shares_within_0.3_eV_of_the_conduction_band_bottom_percent": {"Tl 6p": 79, "F 2p": 6, "Br 4p": 4, "Tl 6s": 2, "the rest": 9}, "shares_of_the_highest_filled_state_percent": {"Tl 6s": 49, "Br 4p": 29, "F 2p": 13, "Tl 6p": 9, "the rest": 1}, "shares_of_the_lowest_empty_state_percent": {"Tl 6p": 79, "F 2p": 6, "Br 4p": 3, "Tl 6s": 1, "the rest": 10}}, "structure": {"cell": {"a": 7.097, "b": 6.162, "c": 7.21, "beta": 106.11}, "sites": [["K", "2e", 0.1605, 0.25, 0.4529], ["Tl", "2e", 0.0709, 0.25, 0.9463], ["Tl", "2e", 0.5865, 0.25, 0.195], ["Br", "2e", 0.6513, 0.25, 0.674], ["F", "4f", 0.1396, 0.5067, 0.7268]], "relaxed_in": "r²SCAN+rVV10", "starting_structure": "a calculated one from the Alexandria database"}, "ground_state": {"method": "r²SCAN+rVV10", "program": "our DFT code", "energy_above_hull_meV_per_atom": 28, "magnetic_order": "none"}, "notes_on_the_results": {"notes": ["The highest energy at which K 3p holds most of the states is −11.66 eV, and the next band begins 1.45 eV above that.", "The remaining notes are on the crystal's structure and ground state.", "The crystal's strongest bonds, judged by their lengths, formed layers before its relaxation, and now form a three-dimensional network."]}, "run_times": {"this_property": ["Our DFT code, r²SCAN+rVV10 single point with density of states (12 atoms, 4×4×4 k-mesh, 576-point k-mesh for the density of states): 32 s on 16 vCPUs (Intel Xeon)."]}}